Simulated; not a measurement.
{"film": "amorphous In–Ga–Zn oxide (In:Ga:Zn = 2:3:1)", "defect": "one added H", "method": "Plane-wave PAW DFT in VASP 6.6.1, with the potentials In_d, Ga_d_GW, Zn, O and H, at 450 eV, in a periodic amorphous cell of about 72 metal atoms, made self-consistent at the one k-point (¼, ¼, ¼). Each run begins with a rough one in PBEsol, which in a charged cell gives a BRMIX warning, as it starts from neutral atoms. Every run is a single point at a structure that r²SCAN relaxed in our DFT code, in a cell that a learned potential had quenched. A defect's structure is a minimum from a search about one site. It needn't be the lowest there, nor its charge the stable one. The cell has one defect for about 100 O, and a uniform background cancels any charge. Its O are matched to the perfect film's by the least movement, which also names any vacant site, and a distance from the defect is from the nearest of that site and its H. r²SCAN and LAK are meta-GGAs, and HSE06 is a screened hybrid. A quadrupole coupling, as NMR sees it, is C_Q = eQV_zz/h, where V_zz is the largest principal value in size of the electric field gradient at the nucleus, with the atoms at rest and no spin. η is that tensor's asymmetry, from 0 to 1, and near 1 the sign of C_Q means little. Q is 2.85783 for ²H, −25.58 for ¹⁷O, 772 for ¹¹⁵In, 107 for ⁷¹Ga and 122 for ⁶⁷Zn, in mb (Pyykkö, Mol. Phys. 116, 1328, 2018), the last good to 8%. The cores are frozen, so their polarisation is left out. The atoms described are any H, any hydroxyl's O, the nearest metal to any H on metal and, where electrons are trapped, the nearby metal or pair of metals whose spheres gain most s electrons in r²SCAN. Beside an H, those must also match the metals that hold the electrons in our DFT code. If that leaves no O or no metal, the most changed one is added, which is that within 4 Å whose 1s level the defect moves most, up or down. In, Ga and Zn count as bonded to O within 2.65, 2.35 and 2.5 Å, and to H within 2.45, 2.2 and 2.25, and H to O within 1.3.", "film's_making": "The film is modelled by 8 cubic, periodic and stoichiometric cells of 174 atoms, with no surface and no hydrogen of their own. A learned potential cooled each from a melt, at 10 K/ps from 1,900 to 700 K, at no pressure. r²SCAN relaxed the cells to zero pressure, though a cube keeps a shear stress of about 1 GPa, and aged them: it put a vacancy (neutral, and +2) or a proton at each O, or a hydride beside each metal atom, relaxed, undid that and relaxed again, and kept any form that was over 0.04 eV lower with no O–O or metal–metal bond. A wider search can still find lower ones. A sputtered or ALD film isn't made so, and its structure may differ.", "known_errors": "Against PySCF's r²SCAN with all electrons in 11 small molecules, the gradients at In, Ga and Zn were on average 10 to 12% too small with the usual potentials, and 2 to 4% with semicore ones, which free the next s and p shells. With either they were about 4% too small at O, and 3% too large at H. In four cells of amorphous InGaZnO₄, semicore potentials raised In's by 10%, Ga's by 9% and Zn's by 4%. No value here is corrected for that. In five defects' cells with the usual potentials, a cutoff of 600 eV or four k-points moved an element's in r²SCAN by under 1% on average. No larger cell was tried, and no second code has repeated a film.", "lab_check": "Against seven measured couplings of Zn, Ga and O in crystalline oxides and hydroxides, r²SCAN's median miss was 20%, which misses our bar of 15%, LAK's 20% and HSE06's 18%. r²SCAN's were 20 to 26% too small at three Ga, 43% at the one Zn, and up to 17% too large at three O. With semicore potentials, which we tried afterwards, its median miss was 18%. We found none at In or H, or in a film.", "series": "Quadrupole couplings: added H atoms in amorphous In–Ga–Zn oxide (In:Ga:Zn = 2:3:1)", "cell": {"name": "cell 1, site 82", "atoms_with_no_defect": "In24 Ga36 Zn12 O102", "side_Å": 13.03, "film's_density_g/cm³": 5.81}, "charge": "−1", "hydrogen_is": "a hydroxyl", "atoms_within_4_Å_of_the_defect_or_described_below,_by_their_numbers_in_this_cell,_xyz_in_Å": "H 174: 0.00 0.00 0.00; O 102: 0.64 -0.46 0.60; O 137: -0.76 0.98 -1.10; Zn 63: -0.57 -1.45 1.88; In 10: 1.22 1.59 -1.48; In 9: 0.87 -2.20 -0.88; In 23: -1.72 1.76 0.76; O 94: 1.83 -0.63 -1.82; O 84: -0.76 -2.74 0.34; O 82: -1.33 0.24 2.59; In 12: 2.01 0.85 1.95; O 87: 2.49 1.94 0.11; O 109: -3.15 0.26 0.70; Ga 25: -1.61 0.70 -2.75; O 90: -0.20 3.03 1.39; O 158: 3.01 -1.03 1.93; O 161: -3.04 -0.37 -2.32; O 95: -0.32 -2.70 -2.74; Ga 30: 0.02 0.78 3.80; O 76: -0.27 0.06 -3.94", "about_this_form": ["Its H is bonded as at charge +1, and metals nearby trap the two further electrons. Except in Ga-rich films with no In, such forms nearly always lie over their site's form at +1 in HSE06, even with the Fermi level at the conduction edge.", "The film doesn't go back once this defect is undone, so its changes include a lasting rearrangement."], "nuclei": [{"nucleus": "²H of atom 174", "is": "a hydroxyl's H", "neighbours_(and_how_many_O_each_metal_has)": "nearest O at 0.985 and 1.66 Å; its O has Zn at 2.02 Å (5 O), In at 2.29 Å (5 O), In at 2.34 Å (4 O)", "C_Q_MHz": {"r²SCAN": 0.221, "LAK": 0.22, "HSE06": 0.223}, "η": {"r²SCAN": 0.01, "LAK": 0.01, "HSE06": 0.01}}, {"nucleus": "¹⁷O of atom 102", "is": "a hydroxyl's O", "neighbours_(and_how_many_O_each_metal_has)": "Zn at 2.02 Å (5 O), In at 2.29 Å (5 O), In at 2.34 Å (4 O); H at 0.985 Å", "from_the_defect_Å": 0.99, "in_the_perfect_film": "Ga at 1.84 Å (4 O), Zn at 2.02 Å (4 O), In at 2.04 Å (5 O)", "moved_from_there_Å": 2.19, "in_the_perfect_film_in_r²SCAN": {"C_Q_MHz": 5.23, "η": 0.45}, "C_Q_MHz": {"r²SCAN": -4.89, "LAK": -5.25, "HSE06": -4.9}, "η": {"r²SCAN": 0.53, "LAK": 0.47, "HSE06": 0.54}}, {"nucleus": "⁷¹Ga of atom 30", "is": "a metal with a share of the trapped electrons", "neighbours": "O at 1.86, 1.90 and 1.96 Å; nearest metal In at 2.72 Å", "from_the_defect_Å": 3.88, "in_the_perfect_film": "O at 1.80, 1.84, 1.86 and 1.90 Å; nearest metal Zn at 2.79 Å", "moved_from_there_Å": 0.33, "s_electrons_gained_in_r²SCAN": 0.1, "in_the_perfect_film_in_r²SCAN": {"C_Q_MHz": -19.4, "η": 0.55}, "C_Q_MHz": {"r²SCAN": -15.7, "LAK": -17.6, "HSE06": -16.7}, "η": {"r²SCAN": 0.79, "LAK": 0.73, "HSE06": 0.75}}, {"nucleus": "¹¹⁵In of atom 12", "is": "a metal with a share of the trapped electrons", "neighbours": "O at 2.13, 2.19, 2.21 and 2.34 Å; nearest metal Ga at 2.72 Å", "from_the_defect_Å": 2.93, "in_the_perfect_film": "O at 2.04, 2.08, 2.10, 2.15 and 2.20 Å; nearest metal Ga at 2.95 Å", "moved_from_there_Å": 0.66, "s_electrons_gained_in_r²SCAN": 0.09, "in_the_perfect_film_in_r²SCAN": {"C_Q_MHz": 260, "η": 0.72}, "C_Q_MHz": {"r²SCAN": 231, "LAK": 237, "HSE06": 246}, "η": {"r²SCAN": 0.5, "LAK": 0.6, "HSE06": 0.56}}], "other_atoms_within_4_Å": {"columns": "the atom (and its neighbours), its distance from the defect in Å, C_Q in MHz in the perfect film in r²SCAN, the same here in r²SCAN, LAK and HSE06, and η here in r²SCAN", "rows": ["O 137 (In2Ga) 1.66 5.31 4.36 4.08 4.59 0.39", "Zn 63 (5 O, was 4 O) 2.44 30.3 -17.6 -18.0 -18.2 0.93", "In 10 (5 O) 2.50 -127 118 117 124 0.30", "In 9 (5 O, was 4 O) 2.53 -193 252 249 265 0.54", "In 23 (6 O) 2.57 -273 -293 -292 -311 0.38", "O 94 (In2Ga) 2.66 4.92 5.32 4.98 5.52 0.77", "O 84 (InGaZn2, was InGaZn) 2.86 5.26 -3.62 -3.40 -3.83 0.54", "O 82 (In2GaZn) 2.92 -1.27 1.84 1.68 1.88 0.72", "O 87 (In2Ga) 3.16 6.13 5.97 5.51 6.25 0.29", "O 109 (In2Ga) 3.23 4.12 4.78 4.44 5.02 0.41", "Ga 25 (4 O) 3.26 9.8 -10.0 -10.0 -10.3 0.97", "O 90 (In3) 3.34 -4.41 -4.18 -3.93 -4.41 0.55", "O 158 (In3) 3.72 5.57 6.37 5.91 6.64 0.40", "O 161 (InGa2) 3.84 5.74 5.57 5.17 5.79 0.92", "O 95 (InGa2) 3.87 5.94 5.69 5.22 5.97 0.27", "O 76 (Ga3) 3.95 6.23 6.45 6.11 6.64 0.19"]}, "run_times": ["r²SCAN ground state, with core levels and field gradients, in VASP, 2 runs (174 to 175 atoms): 530 to 676 s each on 16 vCPUs (AMD EPYC).", "LAK ground state, with core levels and field gradients, in VASP (175 atoms): 841 s on 16 vCPUs (Intel Xeon).", "HSE06 ground state, with core levels and field gradients, in VASP (175 atoms): 3,545 s on 16 vCPUs (AMD EPYC)."]}